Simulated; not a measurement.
{"material": "amorphous SiO₂/largely crystalline HfO₂ with an oxide layer of 75% Y and 25% Sr", "family": "dipole layers between amorphous silica and largely crystalline hafnia", "design": {"dopant": "Sr", "codopant": "Y", "share": 75}, "added_cations_1e14_per_cm2": {"Sr": 1.81, "Y": 5.44}, "method": "Learned potentials made this structure. NEP89 quenched the two films, and PET-MAD relaxed them, and then, with every mass set to 25 u, melted the middle of the stack at 5000 K, held it at 3200 K for 4.5 ps, cooled it to 1400 K in 9 ps and then to 100 K, and relaxed it. r²SCAN at 500 eV (PAW, Γ point, dipole correction) then relaxed it for up to 12 steps, towards 0.12 eV/Å. Atoms tagged 0 stayed where the potentials put them, and those tagged 2 moved as one body. The undoped stacks' and crystalline oxides' values were calculated beforehand in the DFT code, with the same PAW files. A threshold shift is the vacuum step of a blank, which is the same stack with a layer of HfO₂, less this stack's.", "check_against_measurements": "This method missed its check: for six elements, differences between mean shifts were 0.32 V off, where 0.25 was allowed and predicting no change gives 0.44. That supports a large change's direction, and not its size. The other quantities are unchecked. Measured with Sr alone, in other stacks: the most negative of five caps of unknown dose (Kirsch et al., Applied Physics Letters, 2008), whose shifts were 0.25 to 0.6 V in size (Sivasubramani et al., VLSI Symposium 2007). Measured with Y alone, in other stacks: −0.14 V for 0.1 nm of its oxide, and −0.22 V for 0.7 nm (Zheng et al., IEEE Transactions on Electron Devices, 2022).", "limits": "There is no silicon channel, gate metal or fixed charge, and the layer was put at the interface by hand. The potentials have no explicit long-range electrostatics. PET-MAD's energies favour large dipoles more than r²SCAN's do, so it probably exaggerates differences between layers. The slab's free faces can set its gap. The melt's height is fixed by an assumed volume for each oxide, which the added thickness mostly repeats.", "note": "This is one small glass. Its step scatters from glass to glass by 0.6 to 1.2 V, depending on the layer, so only the mean of many is a prediction. A state's shares are as the DFT code divides it among the atoms, and another division would give other shares.", "zero_of_the_shifts": "The blank only adds HfO₂ to HfO₂, which should shift nothing, yet its vacuum step lies 0.26 ± 0.05 V from that of the stack with no layer, for an unknown cause. So the zero of these shifts is unsure by about that much, and those from the blank were mostly more negative than the measured ones.", "threshold_shift_of_all_cells_V": {"mean": -0.587, "standard_error": 0.08, "cells": 128, "mean_from_the_stack_with_no_layer": -0.322}, "r2SCAN": {"vacuum_step_hafnia_less_silica_eV": -0.843, "slab_gap_eV": 4.009, "highest_filled_state_shares": {"Si": 0.0, "O": 0.95, "Hf": 0.04, "Sr": 0.0, "Y": 0.01}, "lowest_empty_state_shares": {"Si": 0.0, "O": 0.4, "Hf": 0.58, "Sr": 0.0, "Y": 0.01}, "threshold_shift_V": -0.009, "largest_force_left_eV_per_angstrom": 0.07, "dopants": {"Sr": {"effective_coordination_number": 5.0, "oxygen_bond_angstrom": 2.546, "share_of_its_oxygens_on_Si": 0.45, "share_of_its_oxygens_on_Hf": 0.64}, "Y": {"effective_coordination_number": 5.46, "oxygen_bond_angstrom": 2.284, "share_of_its_oxygens_on_Si": 0.34, "share_of_its_oxygens_on_Hf": 0.76}}, "Si_O_Si_bridges": 43, "oxygens_on_one_Si": 11, "O_O_bonds": 0}, "structure_from_the_learned_potentials": {"cell_angstrom": [10.5, 10.5, 29.0], "elements": "Si O Si O O O O O O Si O O O O Si Si O Si O Si O O O O Si O Si Si O O Si O O Si Si Si O O O Si O Si O O O Si Si Si Si O O O O O O O O O O O Si Si O O Si O O Si O O O O O O O Hf Hf O O Hf O O O Hf O O Hf O Hf O O Hf O Hf O O Hf Hf O O Hf O O Hf O O O O Hf Hf Hf O O O O O Hf O Hf O O O O O O O O Hf Hf O O O Hf Hf Hf O O O O O O Hf Hf O Sr Y O Sr Y O O O O Y O Y O O Y O Y O O", "tags": "0001010000110101000111100111100111110110010100100001100100011101111000111121211111212121212121111122121121212222111221222221121112212212122212221111111111111111111", "positions_angstrom": [[9.522, 5.212, 6.426], [1.116, 10.161, 7.636], [8.882, 2.516, 6.419], [4.445, 6.722, 12.461], [2.77, 6.05, 5.594], [9.074, 2.832, 12.496], [8.828, 3.955, 5.642], [6.67, 3.954, 8.992], [2.35, 8.626, 5.711], [1.227, 9.735, 6.047], [3.116, 4.702, 13.323], [7.907, 5.269, 12.036], [7.623, 1.512, 6.152], [4.545, 8.172, 10.219], [9.323, 7.994, 6.366], [3.408, 4.496, 9.151], [2.025, 3.406, 5.331], [4.542, 7.228, 8.877], [2.175, 1.933, 7.382], [2.37, 0.977, 11.649], [8.6, 0.984, 10.627], [0.097, 1.231, 9.046], [2.089, 0.109, 15.172], [5.944, 7.46, 8.058], [6.15, 8.318, 6.678], [1.476, 2.253, 11.994], [3.048, 6.276, 13.157], [9.78, 7.772, 9.456], [2.433, 0.674, 9.957], [8.635, 5.38, 7.794], [1.447, 2.0, 5.924], [4.872, 9.301, 12.739], [6.158, 2.28, 11.026], [8.075, 6.91, 11.628], [9.119, 4.206, 11.678], [1.134, 5.732, 10.924], [1.71, 0.561, 5.204], [4.239, 3.181, 9.554], [6.647, 7.602, 11.752], [3.375, 7.465, 6.162], [9.518, 6.581, 5.583], [8.817, 1.173, 12.228], [7.717, 8.217, 6.258], [4.419, 5.731, 9.477], [3.365, 7.484, 7.787], [2.111, 4.739, 6.307], [0.676, 0.088, 13.992], [8.258, 4.146, 8.769], [6.875, 0.624, 7.318], [3.033, 4.495, 7.603], [9.944, 7.774, 7.872], [10.009, 0.296, 12.81], [0.105, 4.907, 11.944], [5.924, 9.937, 6.77], [8.842, 2.826, 8.017], [9.804, 9.321, 9.876], [4.935, 7.755, 5.707], [0.576, 4.932, 6.806], [10.242, 9.147, 5.677], [0.506, 6.822, 9.952], [9.292, 0.289, 9.343], [5.804, 2.616, 9.509], [5.98, 1.523, 8.31], [8.462, 7.033, 10.053], [5.111, 8.067, 11.757], [9.134, 4.127, 10.095], [9.198, 7.486, 12.561], [1.67, 0.915, 8.534], [10.326, 1.927, 6.047], [8.086, 10.448, 8.163], [2.122, 4.732, 10.135], [2.629, 7.245, 14.371], [0.216, 1.546, 14.846], [0.967, 8.918, 19.74], [1.488, 4.778, 23.792], [3.255, 1.905, 19.581], [8.494, 6.222, 22.262], [6.491, 1.403, 17.537], [8.0, 3.688, 16.407], [0.057, 7.232, 19.363], [3.885, 1.247, 12.095], [1.366, 1.127, 20.084], [6.736, 2.387, 21.786], [10.191, 3.402, 19.325], [1.482, 2.334, 23.729], [6.192, 8.756, 18.588], [3.237, 3.63, 23.368], [1.566, 6.141, 20.17], [6.738, 3.637, 23.372], [8.18, 4.108, 19.252], [4.991, 10.028, 23.788], [1.6, 1.512, 16.566], [10.235, 7.63, 21.771], [3.264, 5.098, 19.661], [8.436, 10.341, 20.336], [8.548, 6.819, 20.092], [10.31, 10.438, 19.423], [6.142, 10.079, 16.797], [6.741, 10.357, 21.975], [8.494, 10.034, 23.786], [9.69, 8.645, 16.612], [3.241, 5.101, 21.976], [9.115, 8.731, 18.589], [4.97, 7.083, 18.001], [10.238, 10.356, 21.965], [5.26, 0.289, 15.089], [3.236, 2.38, 21.78], [10.187, 5.262, 18.341], [4.992, 0.971, 22.266], [10.241, 8.883, 23.354], [1.489, 0.968, 22.254], [10.23, 2.384, 21.774], [0.672, 7.453, 17.359], [3.242, 1.304, 17.688], [0.1, 0.149, 17.375], [8.49, 2.342, 23.738], [4.992, 6.219, 22.265], [7.504, 0.732, 13.011], [3.243, 8.882, 23.358], [6.752, 7.635, 21.78], [3.245, 7.628, 21.776], [3.243, 10.353, 21.968], [4.985, 4.78, 23.796], [0.481, 5.223, 14.84], [0.23, 2.921, 17.38], [1.491, 7.586, 23.724], [4.711, 8.496, 16.504], [8.175, 5.271, 17.475], [7.559, 8.592, 20.006], [8.501, 7.591, 23.737], [6.74, 5.107, 21.983], [6.236, 5.791, 17.422], [8.489, 0.975, 22.26], [1.49, 6.214, 22.258], [5.586, 1.09, 13.104], [4.984, 2.337, 23.742], [4.554, 3.518, 19.235], [4.996, 7.587, 23.735], [8.49, 4.785, 23.793], [10.24, 5.101, 21.972], [8.017, 9.973, 16.284], [6.746, 8.884, 23.364], [10.237, 3.631, 23.364], [1.492, 10.028, 23.779], [5.332, 4.293, 12.144], [1.27, 3.422, 13.781], [2.375, 3.227, 15.767], [4.938, 2.979, 16.191], [0.26, 7.118, 13.88], [1.881, 3.605, 19.374], [3.292, 5.877, 17.8], [9.09, 1.77, 18.974], [0.084, 9.164, 14.753], [1.301, 5.111, 16.815], [4.978, 1.06, 20.171], [8.828, 1.693, 16.69], [1.844, 6.655, 12.078], [4.84, 6.387, 19.978], [6.631, 2.508, 19.498], [8.751, 6.922, 16.317], [3.649, 9.236, 14.656], [5.566, 2.827, 13.928], [1.877, 10.262, 12.755]]}, "structure_after_r2SCAN": {"cell_angstrom": [10.5, 10.5, 29.0], "elements": "Si O Si O O O O O O Si O O O O Si Si O Si O Si O O O O Si O Si Si O O Si O O Si Si Si O O O Si O Si O O O Si Si Si Si O O O O O O O O O O O Si Si O O Si O O Si O O O O O O O Hf Hf O O Hf O O O Hf O O Hf O Hf O O Hf O Hf O O Hf Hf O O Hf O O Hf O O O O Hf Hf Hf O O O O O Hf O Hf O O O O O O O O Hf Hf O O O Hf Hf Hf O O O O O O Hf Hf O Sr Y O Sr Y O O O O Y O Y O O Y O Y O O", "tags": "0001010000110101000111100111100111110110010100100001100100011101111000111121211111212121212121111122121121212222111221222221121112212212122212221111111111111111111", "positions_angstrom": [[9.522, 5.212, 6.426], [1.116, 10.161, 7.636], [8.882, 2.516, 6.419], [4.42, 7.054, 12.535], [2.77, 6.05, 5.594], [9.088, 2.92, 12.439], [8.828, 3.955, 5.642], [6.67, 3.954, 8.992], [2.35, 8.626, 5.711], [1.227, 9.735, 6.047], [3.235, 4.895, 13.208], [7.961, 5.366, 12.005], [7.623, 1.512, 6.152], [4.531, 8.237, 10.154], [9.323, 7.994, 6.366], [3.399, 4.515, 9.151], [2.025, 3.406, 5.331], [4.542, 7.228, 8.877], [2.175, 1.933, 7.382], [2.412, 1.13, 11.515], [8.55, 1.071, 10.557], [0.116, 1.24, 9.057], [2.226, 0.306, 14.931], [5.944, 7.46, 8.058], [6.15, 8.318, 6.678], [1.441, 2.37, 11.759], [3.03, 6.469, 13.143], [9.788, 7.823, 9.447], [2.537, 0.712, 9.878], [8.635, 5.38, 7.794], [1.447, 2.0, 5.924], [5.02, 9.588, 12.494], [6.163, 2.343, 10.995], [8.099, 6.994, 11.566], [9.16, 4.293, 11.648], [1.164, 5.84, 10.904], [1.71, 0.561, 5.204], [4.231, 3.196, 9.525], [6.626, 7.596, 11.657], [3.375, 7.465, 6.162], [9.518, 6.581, 5.583], [8.844, 1.273, 12.15], [7.717, 8.217, 6.258], [4.435, 5.739, 9.497], [3.365, 7.484, 7.787], [2.111, 4.739, 6.307], [0.791, 0.256, 13.758], [8.258, 4.146, 8.769], [6.875, 0.624, 7.318], [3.033, 4.495, 7.603], [9.944, 7.774, 7.872], [10.094, 0.422, 12.612], [0.132, 5.004, 11.899], [5.924, 9.937, 6.77], [8.842, 2.826, 8.017], [9.797, 9.367, 9.875], [4.935, 7.755, 5.707], [0.576, 4.932, 6.806], [10.242, 9.147, 5.677], [0.53, 6.896, 9.912], [9.286, 0.323, 9.333], [5.787, 2.636, 9.479], [5.98, 1.523, 8.31], [8.46, 7.068, 9.987], [5.155, 8.243, 11.665], [9.153, 4.175, 10.071], [9.223, 7.631, 12.444], [1.67, 0.915, 8.534], [10.326, 1.927, 6.047], [8.086, 10.448, 8.163], [2.127, 4.805, 10.121], [2.574, 7.371, 14.387], [0.354, 1.725, 14.604], [1.181, 9.244, 19.373], [1.707, 5.186, 23.416], [3.475, 2.248, 19.218], [8.712, 6.631, 21.886], [6.691, 1.733, 17.174], [8.228, 3.977, 15.97], [0.276, 7.537, 18.992], [3.854, 1.532, 12.081], [1.548, 1.518, 19.702], [6.955, 2.796, 21.41], [10.384, 3.688, 18.969], [1.7, 2.743, 23.353], [6.359, 9.094, 18.226], [3.456, 4.038, 22.992], [1.805, 6.478, 19.791], [6.957, 4.045, 22.996], [8.396, 4.428, 18.78], [5.21, 10.437, 23.413], [1.778, 1.693, 16.32], [10.454, 8.038, 21.395], [3.507, 5.439, 19.314], [8.654, 10.563, 20.033], [8.762, 7.111, 19.75], [10.501, 10.738, 19.14], [6.274, 10.394, 16.476], [6.96, 10.765, 21.599], [8.713, 10.443, 23.41], [9.858, 8.996, 16.32], [3.46, 5.509, 21.601], [9.291, 9.004, 18.258], [5.222, 7.386, 17.628], [10.456, 10.764, 21.589], [5.277, 0.572, 14.847], [3.455, 2.788, 21.405], [10.418, 5.559, 17.966], [5.21, 1.38, 21.89], [10.46, 9.292, 22.979], [1.708, 1.377, 21.878], [10.449, 2.792, 21.399], [0.839, 7.783, 17.032], [3.459, 1.514, 17.388], [0.236, 0.413, 17.078], [8.708, 2.75, 23.362], [5.21, 6.628, 21.889], [7.575, 0.846, 13.001], [3.461, 9.291, 22.983], [6.97, 8.044, 21.404], [3.463, 8.037, 21.4], [3.462, 10.761, 21.592], [5.204, 5.189, 23.421], [0.581, 5.231, 14.685], [0.393, 3.135, 17.076], [1.709, 7.995, 23.348], [4.916, 8.741, 16.134], [8.471, 5.553, 16.996], [7.747, 8.877, 19.625], [8.72, 8.0, 23.361], [6.959, 5.516, 21.607], [6.574, 6.189, 17.032], [8.708, 1.384, 21.884], [1.709, 6.623, 21.882], [5.665, 1.367, 12.903], [5.203, 2.746, 23.366], [4.774, 3.844, 18.831], [5.215, 7.996, 23.359], [8.709, 5.194, 23.417], [10.459, 5.51, 21.596], [8.152, 10.256, 15.982], [6.965, 9.293, 22.989], [10.455, 4.04, 22.988], [1.711, 10.437, 23.403], [5.431, 4.607, 12.001], [1.433, 3.544, 13.574], [2.571, 3.391, 15.528], [5.062, 3.28, 15.941], [0.118, 7.174, 13.942], [2.12, 3.967, 18.891], [3.574, 6.157, 17.434], [9.232, 2.064, 18.715], [0.23, 9.36, 14.504], [1.611, 5.278, 16.552], [5.2, 1.433, 19.807], [8.988, 1.972, 16.346], [1.855, 6.781, 12.032], [5.082, 6.726, 19.616], [6.858, 2.855, 19.116], [9.089, 7.201, 15.742], [3.738, 9.41, 14.381], [5.712, 3.114, 13.71], [1.959, 10.378, 12.544]]}, "run_times": ["melt and quench of 2 cells with the learned potential PET-MAD, 64 runs (163 atoms): 2,223 to 6,086 s each on 4 vCPUs (AMD EPYC, Intel Xeon).", "r²SCAN relaxation, 128 runs (163 atoms): 107 to 1,267 s each on 16 vCPUs (AMD EPYC, Intel Xeon).", "HSE06 single point, 4 runs (163 atoms): 440 to 743 s each on 16 vCPUs (AMD EPYC)."]}